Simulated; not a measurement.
{"material": "amorphous In₈₃Sn₁₀Si₇ oxide", "family": "amorphous oxide semiconductors", "design": {"base": "In", "second": "Si", "second_percent": 7, "third": "Sn", "third_percent": 10, "fourth": null, "fourth_percent": 0}, "nominal_atomic_percent": {"In": 32.11, "O": 61.32, "Si": 2.71, "Sn": 3.87}, "method": "One cell of this glass, which learned potentials quenched from the melt and DFT then relaxed. One cell's values scatter about the glass's. Springs kept the hot anions from pairing. So fast a quench leaves more disorder than a real glass has, and the composition may really crystallise or unmix. VASP then calculated the cells in r²SCAN+rVV10 at one k-point, without spin. A cell counts as relaxed if no force is over 0.15 eV/Å. A learned potential proposes how the ions follow a strain or a field, and directions in which it slides are pinned. That can leave one cell's modulus a fifth too high. The moduli are Voigt's averages, an upper bound. Neighbours are counted within 1.32 times the cation's usual distance to its three nearest anions, and their means are over the cations. The mean bond length averages each kind of bond's median. The formation energy is from the elements' crystals and molecules, whose runs had their own cutoff and k-meshes, with no correction. The electrons' responses are plain r²SCAN's. ε∞ is from our DFT code, by perturbation theory on a 3×3×3 mesh, with the cells as VASP had relaxed them. The ions' part of κ is VASP's, with Born charges from a finite field at one k-point. The spectrum is VASP's, of independent electrons on a 3×3×3 mesh, with the empty bands raised by HSE06's shift. Tauc's line is fitted where α is 30,000 to 200,000 per cm, and no gap is given where it ends well below the cells' lowest transitions. The index is at 633 nm, from our DFT code's ε∞, with that spectrum's dispersion.", "check_against_measurements": {"summary": "Against measurements on dense films and bulk glasses of oxides and oxynitrides, this method's mean error, and its root-mean-square error in a change, were: density 1% low and 5% (45 cases); Young's modulus 18% low and 21% (29 cases); index 1% high and 3% (34 cases); dielectric constant κ 3% low and 37% (76 cases); Tauc gap 13% low and 23% (31 cases, and 1 with no value). Over amorphous materials of all sorts, they were 1% high and 2% for 50 bond lengths, and 1% high and 13% for 53 coordination numbers. No formation energy or thermal conductivity was compared. Those cases had ε∞ from VASP's finite field at one k-point, so the index and κ with our DFT code's ε∞ haven't been compared with measurements.", "properties": {"density": {"bar": "met", "least_change_taken_as_resolved": "12%"}, "Young's modulus": {"bar": "missed, with an error in a change of 21% (23% among films), against a bar of 11% and 64% for predicting no change", "least_change_taken_as_resolved": "26%"}, "refractive index": {"bar": "missed, with an error in a change of 4.1% among films, against a bar of 3.5% and 19% for predicting no change", "least_change_taken_as_resolved": "7%"}, "dielectric constant κ": {"bar": "missed, with an error in a change of 37% (45% among films), against a bar of 15% and 90% for predicting no change", "least_change_taken_as_resolved": "57%"}, "mean bond length": {"bar": "missed, with an error in a change of 2.7% among films, against a bar of 2% and 22% for predicting no change", "least_change_taken_as_resolved": "4%"}, "mean coordination number": {"bar": "missed, with an error in a change of 13% (15% among films), against a bar of 10% and 69% for predicting no change", "least_change_taken_as_resolved": "17%"}}}, "atoms_in_the_cell": {"In": 32, "O": 60, "Si": 3, "Sn": 3}, "density_g_per_cm3": 6.58, "youngs_modulus_gpa": 107.796, "mean_coordination": 5.579, "mean_bond_length_angstrom": 2.125, "formation_energy_ev_per_atom": -1.896, "static_dielectric_constant": 15.376, "refractive_index": 2.133, "bulk_modulus_gpa": 103.387, "shear_modulus_gpa": 40.64, "electronic_dielectric_constant": 4.289, "hse06_gap_between_levels_at_gamma_ev": 2.127, "failures": [], "structure_from_the_learned_potential": {"cubic_cell_side_angstrom": 10.871, "positions_angstrom": {"In": [[8.431, 8.427, 2.444], [9.071, 6.268, 5.636], [2.618, 9.566, 8.193], [3.952, 2.713, 1.077], [4.102, 5.009, 9.485], [10.074, 5.373, 2.068], [1.047, 0.309, 5.103], [1.106, 2.794, 2.495], [1.027, 6.696, 8.209], [8.177, 10.238, 10.007], [5.308, 7.747, 0.98], [1.452, 3.975, 6.054], [0.788, 8.015, 3.516], [3.702, 6.999, 6.005], [6.089, 4.228, 6.739], [5.818, 10.195, 6.874], [6.405, 7.103, 8.384], [3.035, 10.464, 1.267], [6.7, 3.442, 3.391], [7.104, 4.884, 0.531], [6.621, 2.296, 9.486], [3.051, 5.566, 3.205], [5.063, 10.167, 9.815], [9.076, 4.123, 8.137], [0.218, 9.889, 0.198], [6.221, 0.195, 1.83], [9.406, 7.231, 10.077], [4.199, 1.957, 4.557], [1.074, 3.843, 9.702], [9.842, 2.862, 4.569], [0.404, 0.924, 8.739], [2.143, 7.329, 0.471]], "O": [[4.662, 0.758, 0.35], [7.942, 8.252, 9.095], [4.879, 5.842, 7.495], [1.015, 10.538, 7.086], [0.057, 4.342, 3.569], [2.256, 5.665, 5.127], [5.383, 1.927, 2.703], [1.007, 2.312, 4.779], [10.327, 5.556, 9.172], [9.655, 7.153, 3.618], [10.639, 2.813, 8.408], [1.866, 4.773, 7.893], [3.061, 0.077, 4.465], [6.645, 0.26, 8.779], [10.118, 1.714, 2.636], [7.596, 1.143, 0.413], [9.756, 10.245, 8.581], [7.684, 5.732, 7.306], [3.074, 2.357, 6.341], [7.406, 5.639, 4.482], [5.049, 8.77, 8.217], [4.807, 6.363, 4.346], [2.227, 7.962, 7.06], [4.544, 9.767, 2.732], [5.532, 3.586, 10.783], [3.108, 3.488, 3.002], [10.867, 3.702, 0.744], [2.76, 6.613, 9.53], [7.414, 2.951, 7.644], [7.761, 10.344, 3.114], [5.947, 5.137, 2.372], [7.905, 2.358, 4.624], [1.394, 9.186, 1.756], [2.262, 1.435, 1.489], [4.722, 3.01, 8.294], [10.239, 0.892, 10.664], [8.314, 3.549, 10.189], [4.705, 8.986, 5.474], [8.622, 6.394, 0.962], [4.005, 0.374, 7.909], [10.037, 4.426, 6.126], [10.82, 9.464, 4.737], [8.291, 3.772, 2.014], [1.109, 6.416, 2.125], [5.867, 6.301, 10.299], [1.815, 10.48, 9.859], [2.749, 8.269, 4.12], [7.857, 9.609, 6.143], [10.165, 7.575, 6.884], [2.263, 2.097, 8.879], [9.684, 0.683, 5.75], [0.484, 7.966, 10.039], [6.554, 7.619, 2.764], [2.794, 4.111, 10.856], [6.477, 9.426, 0.445], [3.746, 8.897, 0.036], [5.902, 0.678, 5.332], [3.75, 6.601, 1.594], [5.318, 3.667, 4.964], [9.242, 9.082, 0.659]], "Si": [[3.502, 1.985, 7.874], [6.203, 6.24, 3.571], [3.826, 9.484, 4.19]], "Sn": [[9.894, 9.577, 6.683], [7.865, 0.377, 4.892], [9.265, 2.325, 0.862]]}}, "structure_relaxed_by_dft": {"cubic_cell_side_angstrom": 10.86, "positions_angstrom": {"In": [[8.419, 8.426, 2.44], [9.067, 6.259, 5.634], [2.612, 9.535, 8.199], [3.952, 2.721, 1.076], [4.083, 5.014, 9.462], [10.053, 5.372, 2.072], [1.054, 0.305, 5.1], [1.104, 2.793, 2.494], [1.03, 6.682, 8.196], [8.164, 10.221, 9.99], [5.299, 7.74, 0.985], [1.463, 3.965, 6.063], [0.78, 8.007, 3.509], [3.698, 6.992, 6.002], [6.074, 4.211, 6.732], [5.809, 10.174, 6.865], [6.397, 7.092, 8.369], [3.023, 10.456, 1.243], [6.689, 3.445, 3.388], [7.094, 4.884, 0.525], [6.608, 2.287, 9.475], [3.045, 5.558, 3.204], [5.061, 10.157, 9.801], [9.066, 4.111, 8.125], [0.208, 9.881, 0.204], [6.218, 0.202, 1.825], [9.394, 7.221, 10.06], [4.188, 1.955, 4.547], [1.071, 3.845, 9.698], [9.833, 2.852, 4.579], [0.411, 0.923, 8.732], [2.134, 7.323, 0.468]], "O": [[4.663, 0.771, 0.338], [7.934, 8.243, 9.069], [4.875, 5.832, 7.489], [1.024, 10.525, 7.083], [0.05, 4.336, 3.57], [2.25, 5.656, 5.129], [5.377, 1.929, 2.695], [1.012, 2.308, 4.774], [10.326, 5.541, 9.166], [9.637, 7.149, 3.618], [10.641, 2.813, 8.383], [1.906, 4.764, 7.899], [3.062, 0.075, 4.456], [6.643, 0.254, 8.754], [10.106, 1.702, 2.633], [7.592, 1.14, 0.407], [9.737, 10.245, 8.566], [7.681, 5.72, 7.299], [3.068, 2.346, 6.341], [7.405, 5.627, 4.473], [5.029, 8.747, 8.206], [4.804, 6.355, 4.352], [2.213, 7.951, 7.042], [4.541, 9.757, 2.715], [5.528, 3.584, 10.769], [3.106, 3.482, 3.005], [10.856, 3.701, 0.747], [2.761, 6.631, 9.512], [7.407, 2.932, 7.631], [7.756, 10.34, 3.113], [5.935, 5.14, 2.364], [7.893, 2.359, 4.614], [1.385, 9.181, 1.76], [2.266, 1.437, 1.497], [4.722, 3.003, 8.285], [10.237, 0.9, 10.652], [8.307, 3.547, 10.171], [4.707, 8.972, 5.459], [8.605, 6.394, 0.961], [4.001, 0.363, 7.91], [10.041, 4.426, 6.13], [10.808, 9.453, 4.735], [8.281, 3.774, 2.012], [1.095, 6.41, 2.115], [5.86, 6.299, 10.284], [1.817, 10.466, 9.862], [2.742, 8.257, 4.108], [7.849, 9.578, 6.124], [10.162, 7.563, 6.884], [2.265, 2.092, 8.89], [9.669, 0.691, 5.755], [0.48, 7.97, 10.017], [6.548, 7.618, 2.766], [2.79, 4.12, 10.851], [6.477, 9.417, 0.445], [3.743, 8.885, 0.027], [5.894, 0.685, 5.338], [3.736, 6.606, 1.603], [5.302, 3.659, 4.958], [9.227, 9.069, 0.655]], "Si": [[3.5, 1.973, 7.875], [6.196, 6.237, 3.57], [3.825, 9.47, 4.174]], "Sn": [[9.884, 9.564, 6.675], [7.853, 0.381, 4.895], [9.256, 2.324, 0.861]]}}, "run_times": ["r²SCAN response to a field in our DFT code, 4 runs (98 to 101 atoms): 26 to 30 s each on one H100."]}